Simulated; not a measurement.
{"film": "organosilicate glass (SiCOH) with CH₂ as a quarter of its bridges", "guest": "Cs", "charge": "+1", "method": "Plane-wave PAW DFT in our DFT code, at Γ, in fixed periodic cells with one added atom of the guest. Many starts were proposed by a learned potential, and r²SCAN found every structure here, with a cutoff of 330 eV, coarse grids and a held total spin. Energies are single points at those structures, with a free spin and the program's search for lower electronic states, in r²SCAN, r²SCAN+rVV10 and PBEsol at 570 eV, and in HSE06 and DD-PBE0 at 510 eV. (The cutoffs are smooth, and the program's warnings quote their upper ends, 10% higher.) Another method may prefer another site, spin or path than r²SCAN's. DD-PBE0 is PBE0 with 1/ε∞ of exact exchange, here 0.44. A full shell with a wide gap was tested for a magnetic state only in r²SCAN. There is no spin–orbit coupling, and no thermal or zero-point term. A cell's highest filled and lowest empty Kohn–Sham levels are given where they lie at the guest, shifted for its images, which can put them outside the gap.", "cells": "The film is modelled by 5 periodic cells, with no surface, which were chosen from 12 for a low energy and a wide gap. Each was built from chosen groups, with no dangling bond, by Wooten, Winer and Weaire's bond switching on our own rough springs, at a chosen 1.75 g/cm³, so its chemistry is assumed, and a deposited film has more defects. The learned potential PET-MAD-S 1.6 then relaxed each, with or without a brief anneal, and kept whichever of 50 or more local disturbances lowered it, and r²SCAN+rVV10 relaxed it to zero stress. This record uses 3 of them.", "check_against_measurements": "This film and charge haven't been checked. In the method's main check, which it missed, singly charged ions' barriers in SiO₂ and As₂Se₃ were about a quarter too low. Six looser comparisons were from 56% too low to 31% too high, and four disputed or doubtful measurements were missed by factors of 2 to 9.", "known_errors": "Cells' barriers scatter by a median 21% of their mean. A missed chain leaves a barrier too high, and a missed site too low. Searched twice as hard from another seed, 11 barriers under 2.8 eV moved by a mean of 7% (37% at worst). Higher ones are usually too high: 11 moved by a mean of 12% (39% at worst), mostly downwards. The RPA, at r²SCAN's structures, differed from 113 full shells' barriers by a mean of 4%, and VASP's r²SCAN from 14 barriers by 1%. In cells four times as large, 9 barriers at charge +1 moved by a mean of 1.4%, and 3 other saddles weren't found again. Real films have rarer and deeper traps, and other defects, than a few small cells do.", "film_alone": {"atoms_in_a_cell": {"Si": 32, "C": 16, "O": 48, "H": 32}, "density_g_per_cm3": 1.85, "r²SCAN_permittivity_at_Γ_as_a_median_of_three_cells": {"static": 3.51, "optical": 2.25}, "gap_at_Γ_eV": {"r²SCAN": 5.6, "r²SCAN+rVV10": 5.43, "PBEsol": 5.04, "HSE06": 6.34, "DD-PBE0": 8.67}}, "definitions": "A cell's barrier is the highest top on the lowest chain of hops found that takes the guest from its lowest site to a site at least 10 Å away, and counts from the lowest site. The search, in r²SCAN, pulled the guest from the low sites in many directions, ran elastic bands between some of them, converged the saddles that mattered, and relaxed to both sides of each. The other methods were run only at the first site and r²SCAN's one or two highest tops, so they can miss their own highest. It's that atom's own barrier, with no field and no other defect. The charge is the whole cell's, and the barrier has no correction for its images. The film's strain energy is that of its atoms as they stand, with the guest taken away, over the untouched film. Its lasting change compares the last site with the first, each emptied and relaxed. Two of the film's atoms count as bonded up to 0.33 Å over their covalent radii's sum, unless both are Si, Ge, B or P and they share two or more N, O or C neighbours. A bond is listed as broken or made only if their distance also changes by over 0.5 Å, and a metal's contacts with metals, Si or Ge aren't listed.", "this_charge's_mean_energy_over_the_stablest_at_mid-gap_eV": {"r²SCAN": 0.0, "HSE06": 0.0}, "mean_barrier_eV": {"r²SCAN": 1.49, "r²SCAN+rVV10": 1.45, "PBEsol": 1.35, "HSE06": 1.55, "DD-PBE0": 1.49}, "methods_spread_percent_of_r²SCAN's": 13, "methods_agree_on_the_cells'_order": true, "rates": {"about": "log₁₀ of the rate a second of such a move, from each method's mean barrier, with an assumed prefactor of 10¹³ a second, no field, and the film and the charge unchanged. An error of 0.2 eV is 1.5 powers of ten at 400 °C.", "100 °C": {"r²SCAN": -7.1, "r²SCAN+rVV10": -6.6, "PBEsol": -5.2, "HSE06": -7.9, "DD-PBE0": -7.1, "r²SCAN's_slowest_and_fastest_cells": [-14.6, -0.1]}, "400 °C": {"r²SCAN": 1.8, "r²SCAN+rVV10": 2.1, "PBEsol": 2.9, "HSE06": 1.4, "DD-PBE0": 1.8, "r²SCAN's_slowest_and_fastest_cells": [-2.3, 5.7]}}, "by_cell": {"cell 1": {"search": "216 pulls and 5 bands met 16 sites and 12 converged saddles, in 8,727 force calls, of which the last 3,710 gained little or nothing.", "barrier_eV": {"r²SCAN": 2.04, "r²SCAN+rVV10": 1.96, "PBEsol": 1.88, "HSE06": 2.12, "DD-PBE0": 2.03}, "r²SCAN": {"lowest_site": {"film's_bonds_changed": "none", "neighbours_Å": "O 3.10, O 3.19, O 3.21, O 3.52, O 3.64", "guest's_Bader_charge_e": 0.95, "cell's_moment_μB": 0, "film's_strain_energy_eV": 0.16, "atoms_within_3.6_Å_of_the_guest_xyz": "O 1.75 -1.62 1.98; O -0.82 2.73 1.43; O 3.11 -0.77 -0.10; H -0.98 -2.67 1.84; O -0.36 1.04 3.35"}, "highest_top": {"distance_from_the_lowest_site_Å": 7.6, "film's_bonds_changed_since_then": "none", "neighbours_Å": "H 2.74, H 2.74, H 2.75, O 2.88, H 2.98, O 3.05, O 3.06, O 3.25", "guest's_Bader_charge_e": 0.9, "cell's_moment_μB": 0, "film's_strain_energy_eV": 1.24, "atoms_within_3.6_Å_of_the_guest_xyz": "H 1.46 -1.75 1.52; H -0.52 -0.76 -2.58; H -1.33 -0.06 2.41; O -0.05 1.80 -2.24; H 2.87 -0.80 -0.16; O -2.92 -0.67 -0.57; C -1.82 -1.02 2.23; O 2.20 1.93 -0.89; O 1.93 0.06 -2.61; Si 1.55 1.62 -2.36; Si -3.22 -0.95 1.00; C 1.08 -2.49 2.22"}, "hops": [{"top_eV": 2.04, "neighbours_at_the_top_Å": "H 2.74, H 2.74, H 2.75, O 2.88, H 2.98, O 3.05, O 3.06, O 3.25", "next_site_eV": 1.75, "neighbours_there_Å": "H 2.69, O 2.96, H 2.99, O 3.02, O 3.07, H 3.29, H 3.29, O 3.31, O 3.55", "guest_moves_Å": 8.9, "film's_largest_move_Å": 2.8, "lesser_sites_passed": 1}, {"top_eV": 2.04, "neighbours_at_the_top_Å": "H 2.40, O 2.80, O 2.85, H 2.98, O 3.13, O 3.15, O 3.21, O 3.42", "next_site_eV": 0.6, "neighbours_there_Å": "H 2.96, H 3.08, O 3.08, O 3.31, H 3.33, O 3.36, O 3.65", "guest_moves_Å": 3.3, "film's_largest_move_Å": 3.0, "lesser_sites_passed": 1}], "film's_bonds_changed_at_the_end": "none", "lasting_change_in_the_film_eV": 0.0}}, "cell 2": {"search": "201 pulls and 2 bands met 11 sites and 10 converged saddles, in 7,391 force calls, of which the last 3,711 gained little or nothing.", "barrier_eV": {"r²SCAN": 1.47, "r²SCAN+rVV10": 1.41, "PBEsol": 1.29, "HSE06": 1.55, "DD-PBE0": 1.46}, "r²SCAN": {"lowest_site": {"film's_bonds_changed": "none", "neighbours_Å": "H 2.91, O 2.99, O 3.13, O 3.26, O 3.38, O 3.48", "guest's_Bader_charge_e": 0.93, "cell's_moment_μB": 0, "film's_strain_energy_eV": 0.19, "atoms_within_3.6_Å_of_the_guest_xyz": "H 1.65 -1.44 -1.91; O -1.15 2.74 -0.39; O -1.69 -2.00 1.72; H 0.15 -2.39 -2.06; O 3.06 -1.12 0.05; O 3.02 1.43 0.52; O 1.22 3.23 0.41; C 1.15 -2.24 -2.48"}, "highest_top": {"distance_from_the_lowest_site_Å": 5.4, "film's_bonds_changed_since_then": "none", "neighbours_Å": "O 2.83, H 2.85, O 2.96, H 2.98, O 3.01, O 3.12, O 3.13, O 3.21, Si 3.24", "guest's_Bader_charge_e": 0.9, "cell's_moment_μB": 0, "film's_strain_energy_eV": 0.91, "atoms_within_3.6_Å_of_the_guest_xyz": "O -1.59 1.17 -2.03; H 2.47 -1.28 0.60; O -2.95 -0.15 -0.22; H 1.46 2.50 0.70; O -1.76 -2.37 0.55; C 2.80 -0.48 1.27; O 0.85 0.99 2.84; O 0.54 -1.60 2.64; O 0.81 2.05 -2.34; Si 1.67 -0.43 2.75; H -1.50 -1.64 -2.58; C 2.32 2.50 0.04; Si -2.88 0.18 -1.83"}, "hops": [{"top_eV": 1.47, "neighbours_at_the_top_Å": "O 2.83, H 2.85, O 2.96, H 2.98, O 3.01, O 3.12, O 3.13, O 3.21, Si 3.24", "next_site_eV": 0.34, "neighbours_there_Å": "H 2.98, O 3.05, H 3.14, H 3.17, H 3.26, O 3.31, O 3.39, O 3.41, O 3.58, O 3.64", "guest_moves_Å": 9.5, "film's_largest_move_Å": 0.5, "lesser_sites_passed": 2}, {"top_eV": 0.98, "neighbours_at_the_top_Å": "H 2.66, O 2.94, H 2.97, O 3.11, O 3.17, O 3.26, O 3.40", "next_site_eV": 0.0, "neighbours_there_Å": "H 2.91, O 2.99, O 3.13, O 3.26, O 3.38, O 3.48", "guest_moves_Å": 6.9, "film's_largest_move_Å": 0.5}], "film's_bonds_changed_at_the_end": "none", "lasting_change_in_the_film_eV": 0.0}}, "cell 3": {"search": "171 pulls and 2 bands met 14 sites and 3 converged saddles, in 3,937 force calls, of which the last 3,621 gained little or nothing.", "barrier_eV": {"r²SCAN": 0.97, "r²SCAN+rVV10": 0.97, "PBEsol": 0.88, "HSE06": 0.99, "DD-PBE0": 0.98}, "r²SCAN": {"lowest_site": {"film's_bonds_changed": "none", "neighbours_Å": "O 2.98, O 3.01, H 3.03, H 3.06, O 3.08, O 3.17, O 3.45", "guest's_Bader_charge_e": 0.92, "cell's_moment_μB": 0, "film's_strain_energy_eV": 0.29, "atoms_within_3.6_Å_of_the_guest_xyz": "O 0.70 2.72 1.00; O 2.26 -0.36 1.96; H -1.62 -2.03 -1.55; H 2.42 -0.57 -1.79; O -2.86 -0.41 1.09; O 1.91 -2.50 0.38; O 2.93 1.82 -0.03; H -2.81 0.51 -1.98; C -2.37 -2.48 -0.88"}, "highest_top": {"distance_from_the_lowest_site_Å": 4.3, "film's_bonds_changed_since_then": "none", "neighbours_Å": "H 2.57, H 2.87, O 2.87, O 2.95, O 3.27, O 3.29, O 3.35", "guest's_Bader_charge_e": 0.9, "cell's_moment_μB": 0, "film's_strain_energy_eV": 0.63, "atoms_within_3.6_Å_of_the_guest_xyz": "H 2.18 0.28 1.34; H -0.78 -2.61 0.89; O -2.37 1.37 -0.89; O -2.46 -1.27 -1.02; C 3.04 0.25 0.68; O -0.45 3.10 -0.96; O 2.02 2.46 -0.85; O 2.56 0.20 -2.15; H 2.00 -2.59 -0.95; Si 3.07 1.22 -0.94; Si -3.03 0.11 -1.69; H -3.21 -1.08 1.12"}, "hops": [{"top_eV": 0.97, "neighbours_at_the_top_Å": "H 2.57, H 2.87, O 2.87, O 2.95, O 3.27, O 3.29, O 3.35", "next_site_eV": 0.28, "neighbours_there_Å": "H 2.85, H 3.09, H 3.09, O 3.21, H 3.22, O 3.24, H 3.30, O 3.38, O 3.55", "guest_moves_Å": 6.0, "film's_largest_move_Å": 1.0}, {"top_eV": 0.44, "neighbours_at_the_top_Å": "H 2.90, H 3.00, H 3.00, H 3.31, O 3.48", "next_site_eV": 0.0, "neighbours_there_Å": "O 2.98, O 3.01, H 3.03, H 3.06, O 3.08, O 3.17, O 3.45", "guest_moves_Å": 6.1, "film's_largest_move_Å": 1.0, "lesser_sites_passed": 2}], "film's_bonds_changed_at_the_end": "none", "lasting_change_in_the_film_eV": 0.0}}}, "doubts": ["Some of these results are doubtful; see the notes after them."], "notes_on_the_results": {"doubts": ["In cell 1 a clearly lower chain also goes 10 Å, but was followed only as far as a shallow site, so the barrier may be too high."]}, "run_times": ["further relaxations at one charge, in r²SCAN at the searches' cutoff, in our DFT code, 3 runs (129 atoms): 833 to 1,701 s each on 8 vCPUs (AMD EPYC 9755, Intel Xeon).", "a stretch of the search for hops, in r²SCAN at the searches' cutoff, in our DFT code, 6 runs (129 atoms): 761 to 8,015 s each on 16 vCPUs (AMD EPYC, Intel Xeon, Intel Xeon 6975P-C).", "single points in r²SCAN, with the search for lower states, in our DFT code, 6 runs (128 to 129 atoms): 96 to 336 s each on 8 vCPUs (AMD EPYC, Intel Xeon).", "single points in r²SCAN, then r²SCAN+rVV10, then PBEsol, with the search for lower states, in our DFT code, 7 runs (129 atoms): 81 to 245 s each on 8 vCPUs (AMD EPYC, Intel Xeon).", "single points in HSE06, then DD-PBE0, with the search for lower states, in our DFT code, 7 runs (129 atoms): 15 to 19 s each on one H100.", "relaxations of the film with the guest taken out, in r²SCAN at the searches' cutoff, in our DFT code, 3 runs (128 atoms): 124 to 161 s each on 4 vCPUs (AMD EPYC)."]}